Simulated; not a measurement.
{"title": "Ligand's removal by adsorbed hydrogen, on bare Al(111): first MeOH dissociates at a bond to H; and in this step the two parts join again and leave", "sort": "ligand's removal by adsorbed hydrogen", "process": "Steps of this sort occur in the reducing step of a metal's deposition. These molecules and this surface are one of many combinations that were calculated for comparison, and need not be a working process.", "equation": "OMe* + H* → MeOH", "notation": "A star marks what is bound to the surface.", "surface": "bare Al(111), carrying the product of MeOH → OMe* + H*", "molecules": ["MeOH, methanol"], "series": [{"series": "on several surfaces: first MeOH dissociates at a bond to H; and in this step the two parts join again and leave", "what_changes": "the surface", "here": "bare Al(111)"}, {"series": "on bare Al(111): first HL dissociates at a bond to H; and in this step the two parts join again and leave", "what_changes": "the ligand L", "here": "OMe"}], "method": {"slab": "The slab was cut from the bulk crystal, with 4 atomic layers. The lowest 2 are held at the bulk's places. The cell has r²SCAN+rVV10's own lattice constants. For this record DFT relaxed all but the 32 held atoms of the slab's 70 (Al₆₄CH₄O), in a periodic cell of 11.28 by 11.28 Å at 120° (1.10 nm²) that is 25 Å high.", "dft": "Plane-wave PAW DFT in our DFT code, with a cutoff of 540 eV (around which the plane waves fade out), a 3×3 mesh of k-points centred on Γ, Gaussian smearing of 0.2 eV and a dipole correction. Each gas is one molecule in a box, at the same cutoff. Structures were converged on r²SCAN+rVV10's own forces, to 0.03 eV/Å unless a doubt says otherwise, by our optimiser, in which a learned potential only chooses the next point. Each energy is then a single point with a search for lower electronic states, magnetic ones included. The values in rev-vdW-DF2 and RPBE are such single points on r²SCAN+rVV10's structures, and not those methods' own minima or saddles. RPBE has no dispersion term, so can put a state that dispersion binds, as it does a large adsorbed molecule, far too high.", "search": "Paths were searched with the potential PET-MAD (PET-MAD-S 1.6, learned from r²SCAN without spin), with D3(BJ) added. From 1 choice of reacting atoms it relaxed 192 poses with the bonds half made, tried to climb from 4 of them to saddles, and drove the bonds from 20 other starts, and found 24 paths, repeats included. A second learned potential made 124 further searches for saddles. 5 of the lowest paths were then tried in DFT. The record gives one that runs downhill from the gas if there is one, and otherwise the lowest, preferring those without side reactions. Each saddle has a negative curvature in DFT, and was followed down on both sides. A lower path, or another reaction altogether, may exist.", "zero_point_terms": "They are harmonic, from the vibrations of 11 atoms at and around the reacting bonds, with all the others held. Each is for r²SCAN+rVV10's own states, and needn't suit a method whose value is between others.", "warnings": "The optimiser's points go through the program's interface for dynamics, which can warn of a trajectory's energy whenever the search jumps to an unrelated structure. A real change of electronic state at a given structure shows against its single point, and is then listed as a doubt."}, "known_errors": ["Too few measurements were found to check this sort of step. Against the barrier to H₂'s desorption from Cu(111), derived from experiments, r²SCAN+rVV10 was 0.10 eV too high (11% of its size). On the same structures the error was 0.01 eV (1%) in rev-vdW-DF2, 0.01 eV (1%) in RPBE.", "In 97 random steps of this kind, searched with one potential, a second search with twice the tries found a path more than 0.1 eV lower, or one with no barrier, in 16, where barriers averaged 0.9 eV. Three slower ones hadn't ended, and neither search can find a mechanism that wasn't among its routes.", "On our structures, mostly of non-metals, VASP's single points repeated 133 of r²SCAN+rVV10's barriers to 0.008 eV on average (1% of their mean size), and 159 reaction energies to 0.012 eV (1%). A finer k-mesh moved such values by under 0.01 eV on average (under 1%), and by 0.17 eV at most.", "Energies are electronic ones, extrapolated to no smearing, with no zero-point, thermal or entropy terms and no spin–orbit coupling. They hold for this slab and coverage, and the slab's size wasn't varied for this case."], "reacting_bonds": {"site_and_mechanism": "from neighbouring sites", "bonds_to_form": ["H70–O66"], "bonds_free_to_break_or_stay": ["H70–Al51", "H70–Al52", "O66–Al52", "O66–Al63", "O66–Al64"]}, "outcome": "One saddle was found on the path.", "values": [{"quantity": "barrier", "definition": "The energy of the saddle less that of the surface before the step. The path itself starts 0.33 eV above the latter, and no barrier between those two was calculated.", "eV": {"r²SCAN+rVV10": 1.14, "rev-vdW-DF2": 1.07, "RPBE": 0.84}, "agreement": "The slab's 2 methods with dispersion span 0.07 eV, or 6% of r²SCAN+rVV10's value.", "zero_point_term_to_add_eV": {"r²SCAN+rVV10": -0.04}}, {"quantity": "reverse barrier", "definition": "The energy of the saddle less that of the path's end.", "eV": {"r²SCAN+rVV10": 0.65, "rev-vdW-DF2": 0.58, "RPBE": 0.7}, "agreement": "The slab's 2 methods with dispersion span 0.07 eV, or 11% of r²SCAN+rVV10's value.", "zero_point_term_to_add_eV": {"r²SCAN+rVV10": -0.21}}, {"quantity": "reaction energy", "definition": "The energy of the products apart less that of the surface before the step. It's negative where the step releases energy. The surface after was relaxed from this path's end, and may not be in its lowest form.", "eV": {"r²SCAN+rVV10": 1.05, "rev-vdW-DF2": 1.0, "RPBE": 0.18}, "agreement": "The slab's 2 methods with dispersion agree on the sign, and span 0.05 eV, or 5% of r²SCAN+rVV10's value. RPBE, without dispersion, has the same sign as r²SCAN+rVV10.", "zero_point_term_to_add_eV": {"r²SCAN+rVV10": 0.12}}, {"quantity": "reaction energy before anything leaves", "definition": "The energy of the path's end less that of the surface before the step.", "eV": {"r²SCAN+rVV10": 0.49, "rev-vdW-DF2": 0.49, "RPBE": 0.14}, "agreement": "The slab's 2 methods with dispersion agree on the sign, and span 0.00 eV, or 0% of r²SCAN+rVV10's value. RPBE, without dispersion, has the same sign as r²SCAN+rVV10.", "zero_point_term_to_add_eV": {"r²SCAN+rVV10": 0.17}}, {"quantity": "desorption energy of what leaves", "definition": "The energy of the products apart less that of the path's end. It includes the surface's relaxation afterwards, and no barrier to it was searched for.", "eV": {"r²SCAN+rVV10": 0.56, "rev-vdW-DF2": 0.51, "RPBE": 0.04}, "agreement": "The slab's 2 methods with dispersion agree on the sign, and span 0.05 eV, or 9% of r²SCAN+rVV10's value. RPBE, without dispersion, has the same sign as r²SCAN+rVV10.", "zero_point_term_to_add_eV": {"r²SCAN+rVV10": -0.05}}], "rate_constants": {"about": "log₁₀ of rates in s⁻¹ over one saddle at one site, by harmonic transition-state theory. Each takes its method's energies, and r²SCAN+rVV10's quantum vibrations of the atoms that the zero-point terms cover, with those under 50 cm⁻¹ raised to that. The spread is that of the methods with dispersion. It isn't the whole error, since tunnelling, other paths, anharmonic motion and the other atoms' entropy are left out. None is given where a barrier is too low for the theory, or from a molecule that the method binds by under 3kT. They haven't been checked against measurements, and aren't rates of growth or etching.", "tables": [{"of": "From the surface before the step over the saddle.", "rates": [{"celsius": 100, "log10_per_second": {"r²SCAN+rVV10": -1.5, "rev-vdW-DF2": -0.5, "RPBE": 2.5}, "spread_in_decades": 1.0}, {"celsius": 200, "log10_per_second": {"r²SCAN+rVV10": 1.7, "rev-vdW-DF2": 2.5, "RPBE": 4.9}, "spread_in_decades": 0.8}, {"celsius": 300, "log10_per_second": {"r²SCAN+rVV10": 3.8, "rev-vdW-DF2": 4.4, "RPBE": 6.4}, "spread_in_decades": 0.6}, {"celsius": 400, "log10_per_second": {"r²SCAN+rVV10": 5.3, "rev-vdW-DF2": 5.8, "RPBE": 7.5}, "spread_in_decades": 0.5}]}, {"of": "Backwards from the path's end over the saddle. The molecule can desorb instead, so this doesn't rank gases by how readily they react.", "rates": [{"celsius": 100, "log10_per_second": {"r²SCAN+rVV10": 6.5, "rev-vdW-DF2": 7.4, "RPBE": null}, "spread_in_decades": 0.9}, {"celsius": 200, "log10_per_second": {"r²SCAN+rVV10": 7.7, "rev-vdW-DF2": 8.5, "RPBE": null}, "spread_in_decades": 0.8}, {"celsius": 300, "log10_per_second": {"r²SCAN+rVV10": 8.6, "rev-vdW-DF2": 9.2, "RPBE": null}, "spread_in_decades": 0.6}, {"celsius": 400, "log10_per_second": {"r²SCAN+rVV10": 9.2, "rev-vdW-DF2": 9.7, "RPBE": null}, "spread_in_decades": 0.5}]}]}, "notes": ["A separate search over sites and conformers found no product of this equation alone that lies more than 0.05 eV below this path's."], "states": {"about": "All of these are r²SCAN+rVV10's, unless a key names another method. An atom's number is its place in the cell, and a bonded neighbour is any atom within about 1.3 times the sum of the covalent radii, which at a saddle can be a mere contact. Energies count from the surface before the step, with any arriving gas far away. An imaginary wavenumber is from DFT's curvature along a direction that the optimiser's model gave, so its size is a lower limit. Stiff vibrations are the harmonic ones above 1300 cm⁻¹, of the atoms around the reacting bonds alone. Bader's charges are left out where their basins were doubtful, and on a slab with covalent bonds between like atoms, where their signs can mislead. Löwdin's are on another scale, and are too positive by the electrons that their orbitals miss, as their mean shows. Where a molecule has no bound empty level, its LUMO is a state of its box. The dipole is the whole cell's, and is positive where its positive end is on top.", "in_order": [{"state": "the surface before the step", "is": "a minimum", "energy_eV": 0.0, "lengths_Å": {"H70–O66": 2.72, "H70–Al51": 1.92, "H70–Al52": 1.84, "O66–Al52": 2.0, "O66–Al63": 2.02, "O66–Al64": 2.04}, "stiff_vibrations_per_cm": [1445, 1482, 1482, 3018, 3112, 3116], "bonded_neighbours_Å": {"Al51": "H70 1.92, 9 Al at 2.77 to 2.97", "Al52": "H70 1.84, O66 2.00, 9 Al at 2.74 to 3.00", "Al63": "O66 2.02, 9 Al at 2.75 to 3.00", "Al64": "O66 2.04, 9 Al at 2.74 to 2.97", "O66": "C65 1.46, Al52 2.00, Al63 2.02, Al64 2.04", "H70": "Al52 1.84, Al51 1.92, Al56 2.03"}, "loewdin_charges_e": {"Al51": 0.08, "Al52": 0.33, "Al63": 0.23, "Al64": 0.24, "O66": -0.55, "H70": -0.13, "mean of all atoms": 0.05}, "work_function_eV": 3.59, "dipole_e_Å": 0.35}, {"state": "the path's start", "is": "a minimum", "energy_eV": 0.33, "lengths_Å": {"H70–O66": 2.47, "H70–Al51": 1.81, "H70–Al52": 3.49, "O66–Al52": 3.64, "O66–Al63": 1.73, "O66–Al64": 3.46}, "other_bonds_since_the_reactants": "Al62–H70 and Al63–H70 formed, and Al56–H70 parted"}, {"state": "the saddle", "is": "a saddle", "energy_eV": 1.14, "lengths_Å": {"H70–O66": 1.36, "H70–Al51": 2.06, "H70–Al52": 3.5, "O66–Al52": 3.56, "O66–Al63": 1.85, "O66–Al64": 3.82}, "angles_deg": {"Al51–H70–O66": 137, "Al52–H70–O66": 81, "Al52–O66–H70": 76, "Al63–O66–H70": 79, "Al64–O66–H70": 113}, "imaginary_wavenumber_per_cm": 1313, "stiff_vibrations_per_cm": [1461, 1476, 1489, 2972, 3047, 3093], "bonded_neighbours_Å": {"Al51": "9 Al at 2.78 to 2.99", "Al52": "9 Al at 2.77 to 2.89", "Al63": "O66 1.85, 9 Al at 2.75 to 3.00", "Al64": "9 Al at 2.75 to 2.87", "O66": "C65 1.42, Al63 1.85", "H70": "none"}, "loewdin_charges_e": {"Al51": 0.01, "Al52": 0.01, "Al63": 0.37, "Al64": 0.02, "O66": -0.52, "H70": 0.17, "mean of all atoms": 0.05}, "work_function_eV": 3.85, "dipole_e_Å": 0.18, "other_bonds_since_the_reactants": "Al56–H70 parted"}, {"state": "the path's end", "is": "a minimum", "energy_eV": 0.49, "lengths_Å": {"H70–O66": 0.97, "H70–Al51": 3.29, "H70–Al52": 4.11, "O66–Al52": 3.71, "O66–Al63": 2.06, "O66–Al64": 3.75}, "stiff_vibrations_per_cm": [1342, 1456, 1480, 1491, 3030, 3117, 3147, 3635], "bonded_neighbours_Å": {"Al51": "9 Al at 2.81 to 2.86", "Al52": "9 Al at 2.80 to 2.84", "Al63": "O66 2.06, 9 Al at 2.81 to 2.99", "Al64": "9 Al at 2.81 to 2.83", "O66": "H70 0.97, C65 1.45, Al63 2.06", "H70": "O66 0.97"}, "loewdin_charges_e": {"Al51": -0.01, "Al52": 0.0, "Al63": 0.23, "Al64": -0.01, "O66": -0.46, "H70": 0.42, "mean of all atoms": 0.05}, "work_function_eV": 3.34, "dipole_e_Å": 0.49, "other_bonds_since_the_reactants": "Al56–H70 parted"}, {"state": "the surface after the step", "is": "a minimum", "bonded_neighbours_Å": {"Al51": "9 Al at 2.82 to 2.83", "Al52": "9 Al at 2.82 to 2.83", "Al63": "9 Al at 2.82 to 2.83", "Al64": "9 Al at 2.82 to 2.83"}, "loewdin_charges_e": {"Al51": 0.05, "Al52": 0.05, "Al63": 0.05, "Al64": 0.05, "mean of all atoms": 0.05}, "work_function_eV": 4.14, "dipole_e_Å": 0.0}, {"state": "the leaving gas", "is": "a molecule of CH₄O", "lengths_Å": {"H70–O66": 0.96}, "stiff_vibrations_per_cm": [1376, 1474, 1495, 1508, 2990, 3036, 3114, 3831], "bonded_neighbours_Å": {"O66": "H70 0.96, C65 1.42", "H70": "O66 0.96"}, "bader_charges_e": {"O66": -1.11, "H70": 0.56}, "loewdin_charges_e": {"O66": -0.55, "H70": 0.42, "mean of all atoms": 0.05}, "homo_lumo_gap_eV": {"r²SCAN+rVV10": 6.43}}]}, "structures": {"about": "Positions in Å of the reacting groups and the atoms that hold them, with the vacuum along +z. The slab is periodic in its plane, so two bonded atoms may be printed a cell apart. The minima and saddles are r²SCAN+rVV10's.", "the path's start": "Al51 2.89 1.67 12.87; Al52 1.41 4.08 12.86; Al62 1.41 -0.90 12.87; Al63 -0.09 1.67 13.28; Al64 -1.43 4.11 12.86; C65 0.57 2.08 16.03; O66 -0.27 1.65 15.00; H67 1.60 1.70 15.90; H68 0.62 3.17 16.08; H69 0.20 1.71 16.99; H70 1.62 0.70 13.73", "the saddle": "Al51 2.86 1.59 12.92; Al52 1.42 4.09 12.85; Al62 1.46 -0.82 12.90; Al63 -0.12 1.71 13.11; Al64 -1.43 4.11 12.88; C65 0.65 2.29 15.90; O66 0.33 1.37 14.87; H67 1.68 2.65 15.79; H68 -0.02 3.15 15.86; H69 0.55 1.79 16.87; H70 1.42 0.87 14.23", "the path's end": "Al51 2.83 1.62 12.89; Al52 1.42 4.08 12.87; Al62 1.42 -0.82 12.89; Al63 -0.01 1.65 13.11; Al64 -1.41 4.08 12.88; C65 0.15 2.59 16.11; O66 0.07 1.50 15.16; H67 1.08 3.14 15.97; H68 -0.70 3.24 15.89; H69 0.07 2.19 17.11; H70 0.77 0.86 15.34"}, "run_times": ["search for the lowest product with the learned potential PET-MAD and D3(BJ), 2 runs (70 atoms): 80 to 307 s each on 16 vCPUs (AMD EPYC, Intel Xeon).", "first guesses at the step's saddles with the learned potential PET-MAD and D3(BJ), 2 runs (70 atoms): 225 to 226 s each on 16 vCPUs (AMD EPYC).", "relaxations with a learned potential, and not DFT, 2 runs (64 to 70 atoms): 3 to 34 s each on one shared H100.", "checks of the proposed structures with the learned potential PET-MAD and D3(BJ), 3 runs (70 atoms): 16 to 158 s each on 8 vCPUs (AMD EPYC).", "r²SCAN+rVV10 relaxation in our DFT code, with the learned potential PET-MAD choosing the steps, 8 runs (64 to 70 atoms): 40 to 380 s each on 16 vCPUs (AMD EPYC, Intel Xeon).", "r²SCAN+rVV10 single point in our DFT code, with a search for lower electronic states, 11 runs (64 to 70 atoms): 91 to 391 s each on 16 vCPUs (AMD EPYC, AMD EPYC 9755, Intel Xeon, Intel Xeon 6975P-C).", "r²SCAN+rVV10 relaxation of a molecule in our DFT code, with the learned potential PET-MAD choosing the steps, 2 runs (6 atoms): 16 to 31 s each on 8 vCPUs (AMD EPYC, Intel Xeon).", "r²SCAN+rVV10 single point of a molecule in our DFT code, with a search for lower electronic states, 2 runs (6 atoms): 18 to 24 s each on 8 vCPUs (AMD EPYC, AMD EPYC 9755).", "search for the step's paths with the learned potential PET-MAD and D3(BJ) (70 atoms): 961 s on 16 vCPUs (AMD EPYC).", "searches for saddles and their ends with a learned potential, and not DFT, 3 runs (70 atoms): 4 to 118 s each on one shared H100.", "turning groups about their bonds, with no energies: 3 s on 4 vCPUs (Intel Xeon).", "r²SCAN+rVV10 search for saddles and their ends in our DFT code, with the learned potential PET-MAD choosing the steps (70 atoms): 1,016 s on 16 vCPUs (AMD EPYC).", "rev-vdW-DF2 single point of a molecule in our DFT code, with a search for lower electronic states (6 atoms): 13 s on 8 vCPUs (AMD EPYC).", "RPBE single point of a molecule in our DFT code, with a search for lower electronic states (6 atoms): 7 s on 8 vCPUs (AMD EPYC).", "rev-vdW-DF2 single point in our DFT code, with a search for lower electronic states (70 atoms): 76 s on 16 vCPUs (AMD EPYC).", "RPBE single point in our DFT code, with a search for lower electronic states (70 atoms): 102 s on 16 vCPUs (AMD EPYC).", "rev-vdW-DF2 single points on 3 structures in our DFT code, with a search for lower electronic states (70 atoms): 496 s on 16 vCPUs (Intel Xeon).", "RPBE single points on 3 structures in our DFT code, with a search for lower electronic states (70 atoms): 283 s on 16 vCPUs (AMD EPYC).", "r²SCAN+rVV10 force constants by finite differences in our DFT code, 4 runs (64 to 70 atoms): 675 to 1,855 s each on 16 vCPUs (AMD EPYC, Intel Xeon).", "r²SCAN+rVV10 force constants by finite differences in our DFT code (6 atoms): 66 s on 8 vCPUs (AMD EPYC)."]}